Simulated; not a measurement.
{"formula": "Zn4Se3S", "space_group": "R3m", "property": "point defect", "of": {"defect": "Se on S's site"}, "method": {"name": "r²SCAN supercell at one k-point, searched from several starting structures in PBEsol, corrected for its size, and set against HSE06's band edges", "program": "VASP 6.6.1, with our DFT code for the band edges and the permittivity, and pydefect 0.10.1 for the correction", "known_error": "This sort of defect wasn't checked systematically, but donors' levels deeper than 0.1 eV were 0.4 eV from measured ones on average, and anion vacancies' 0.6 eV; formation energies were 0.5 eV off for Schottky and Frenkel pairs, nearly all in halides, and a like calculation of neutral oxygen vacancies was 0.8 eV off."}, "notes": ["Charges from +2 to −2 were calculated, in a supercell of 56 atoms whose images lie 10.5 Å apart. There, at one mean-value k-point, away from Γ, VASP relaxed 17 defect structures with PBEsol, and then, with r²SCAN, the best at each charge that the defect held. A relaxation stops, often at its first step in the second functional, once it is predicted to gain under 4 meV more in the first or 8 meV in the second, and that gain is counted. One that runs out of steps may have up to 50 meV left. The size correction (after Kumagai and Oba) uses a static permittivity of 9.2 to 9.3 by axis.", "An electron that might trap itself beside it wasn't sought. Only the nearest neighbours are listed, so longer bonds may be left out. HSE06 often makes so wide a gap too narrow, by a few tenths of an eV or, in the widest, by over 2 eV, so levels may lie further from one edge or both than is given, and one just inside the true gap may be missed. The edges' error also passes into the formation energies of charged states, and of those with a shallow or localised carrier.", "The remaining notes are on the crystal's structure and ground state.", "The gap in r²SCAN is typically 20 to 30% too narrow, by our tests."], "caution": "Some of these results are doubtful; see the notes after them.", "structure": {"cell": {"a": 3.957, "c": 38.791}, "sites": [["Zn", "3a", 0, 0, 0], ["Zn", "3a", 0, 0, 0.2482], ["Zn", "3a", 0, 0, 0.4966], ["Zn", "3a", 0, 0, 0.7448], ["Se", "3a", 0, 0, 0.3114], ["Se", "3a", 0, 0, 0.5598], ["Se", "3a", 0, 0, 0.8081], ["S", "3a", 0, 0, 0.0602]], "relaxed_in": "r²SCAN", "starting_structure": "a calculated one from the Alexandria database"}, "values": {"host_band_gap_eV": 2.47, "stable_charges": [0], "transition_levels": [], "formation_energy_with_fermi_level_at_valence_band_top_eV": {"0": -0.13}, "formation_energy_with_fermi_level_in_mid_gap_eV": -0.13, "growth_for_these_energies": {"favours_the_defect": "most", "chemical_potentials_from_elements_at_0_K_eV": {"Se": 0.0, "S": -0.26}, "in_equilibrium_with": ["the phases into which the crystal would decompose, in its place", "solid ZnS from the Materials Project", "solid ZnSe from the Materials Project"]}}, "ground_state": {"method": "r²SCAN", "program": "our DFT code", "energy_above_hull_meV_per_atom": 9, "magnetic_order": "none"}, "notes_on_the_results": {"notes": ["Its formation energy is below zero at every Fermi level, so either the crystal takes up this defect in bulk, or a competing phase that would limit it isn't listed.", "Aligned by the mean electrostatic potential, HSE06's valence-band top lies 0.35 eV below r²SCAN's, and its conduction-band bottom 0.22 eV above r²SCAN's, whose gap is 1.91 eV with the supercell's settings. Unless it is said below, a deep level stays put while those edges move, so its depth changes by that edge's shift.", "The defect is neutral at every Fermi level, with no level in the gap.", "At a charge of 0, it has 4 Zn at 2.43 to 2.48 Å, where S had 4 Zn at 2.33 to 2.39 Å.", "These energies put the crystal 9 meV per atom above its competing phases of other formulas, which is within the functional's error, so it is taken as level with them, which narrows the chemical potentials' range or fixes them.", "With the Fermi level at the valence-band top, the formation energy is 1.42 eV at a charge of +2. By these runs that charge is never stable, and in a larger cell the defect may not keep it."]}, "run_times": {"this_property": ["Our DFT code, r²SCAN single point (8 atoms, 64 k-points): 6 s on 4 vCPUs (Intel Xeon Platinum 8488C).", "Our DFT code, HSE06 single point (8 atoms, 64 k-points): 29 s on 16 vCPUs (AMD EPYC).", "Our DFT code, r²SCAN single point with band energies (8 atoms, 121 k-points, bands at 4 k-points): 11 s on 4 vCPUs (Intel Xeon Platinum 8488C).", "Our DFT code, r²SCAN DFPT Γ-point phonons, permittivity and Born charges with their ground state (8 atoms, 100 k-points, further k-points of its own for the field's response): 3.2 min on 4 vCPUs (AMD EPYC 7R32).", "pydefect, finite-size charge corrections, 14 runs: 2 to 3 s each on 4 vCPUs (AMD EPYC), summing to 29 s.", "Its runs, timed or not, include those on the perfect crystal, and any on an element, but not those behind its hull of competing phases."]}}